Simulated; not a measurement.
{"formula": "Li3Sc2AlS6", "space_group": "C2/m", "property": "relaxed structure and formation energy", "method": {"name": "r²SCAN", "program": "dft", "known_error": "On compounds other than oxides and halides in our tests, it missed measured formation enthalpies by 0.06 eV per atom and volumes by 1.6% on average. Its competing phases and elements may have used any of our builds. Put on one zero, their energies agreed within 0.13 meV per atom in nine of ten, but about one magnetic run in fifty ended in another state."}, "notes": ["A learned potential took the relaxation's first steps, and DFT finished it. No distortion of lower symmetry was looked for, except any that an order of spins or orbitals brings, so the crystal may be unstable against one.", "The hull is built from a list of measured and predicted phases of these elements, in the same method. Most of those were relaxed by a learned potential and then loosely by DFT, which in a few left the potential's cell as it was.", "In our tests the cohesive energies of 22 transition metals missed by 0.4 eV per atom on average, and a compound carries its elements' errors in proportion.", "A label such as Li1 counts that element's sites, in the structure's order.", "The formation energy is relative to bcc Li, hcp Sc (ferromagnetic in r²SCAN, unlike the real metal; the moments lower that metal by about 40 meV per Sc atom), fcc Al and orthorhombic S₈.", "Our list of phases has no other structure of this formula, so none was compared.", "The gap in r²SCAN is typically 20 to 30% too narrow, by our tests."], "values": {"formation_energy_eV_per_atom": -1.797, "energy_above_hull_meV_per_atom": 44, "cohesive_energy_eV_per_atom": 4.64, "band_gap_eV": 2.01, "gap_is_direct": false, "least_direct_gap_eV": 2.57, "density_g_per_cm3": 2.64, "volume_Å3_per_atom": 17.3, "magnetic_order": "none", "dimensions_of_bonding": 3, "is_polar": false, "nearest_neighbours_Å": {"Al–S": 2.44, "Sc–S": 2.57, "Li–S": 2.59}, "neighbours": {"Li1": "6 S (4 at 2.61 and 2 at 2.73 Å) [LiS₆ octahedron, angles 83 to 97°]", "Li2": "6 S (2 at 2.59, 2 at 2.60 and 2 at 2.74 Å) [LiS₆ octahedron, angles 84 to 95°]", "Sc": "6 S (4 at 2.57 and 2 at 2.58 Å) [ScS₆ octahedron, angles 85 to 93°]", "Al": "6 S (2 at 2.44 and 4 at 2.46 Å) [AlS₆ octahedron]", "S1": "1 Al at 2.44 Å, 2 Sc at 2.57 Å and 3 Li (2 at 2.59 and 1 at 2.73 Å)", "S2": "1 Al at 2.46 Å, 2 Sc at 2.57 and 2.58 Å and 3 Li (1 at 2.60, 1 at 2.61 and 1 at 2.74 Å)"}, "shortest_distances_of_other_pairs_Å": {"Li–Li": 3.58, "Sc–Sc": 3.63, "Sc–Al": 3.63, "Li–Al": 3.67, "Li–Sc": 3.68}, "lowest_mixture_of_other_formulas": [{"formula": "LiScS2", "space_group": "R-3m", "share_of_atoms": 0.667, "formation_energy_eV_per_atom": -2.023, "structure_is_from": "the Materials Project"}, {"formula": "LiAlS2", "space_group": "Pna2_1", "share_of_atoms": 0.333, "formation_energy_eV_per_atom": -1.475, "structure_is_from": "the Materials Project"}], "energy_above_that_mixture_meV_per_atom": 44}, "structure": {"cell": {"a": 6.291, "b": 10.898, "c": 6.407, "beta": 109.07}, "sites": [["Li", "2a", 0, 0, 0], ["Li", "4g", 0, 0.3359, 0], ["Sc", "4h", 0, 0.1669, 0.5], ["Al", "2d", 0, 0.5, 0.5], ["S", "4i", 0.2598, 0, 0.7322], ["S", "8j", 0.2372, 0.3409, 0.7349]], "relaxed_in": "r²SCAN", "before_relaxation": {"source": "a calculated one from the Alexandria database", "space_group": "C2/m", "cell": {"a": 6.305, "b": 10.923, "c": 6.428, "beta": 109.07}, "sites": [["Li", "2a", 0, 0, 0], ["Li", "4g", 0, 0.3354, 0], ["Sc", "4h", 0, 0.1669, 0.5], ["Al", "2d", 0, 0.5, 0.5], ["S", "4i", 0.26, 0, 0.7327], ["S", "8j", 0.2375, 0.3409, 0.7355]]}}, "notes_on_the_results": {"notes": ["Through its 6 S, each Li shares edges with 6 Li, 4 Sc and 2 Al, and corners with 4 Sc and 2 Al. Through its 6 S, Sc shares edges with 6 Li, 3 Sc and 3 Al, and corners with 6 Li. Through its 6 S, Al shares edges with 6 Li and 6 Sc, and corners with 6 Li.", "No moments survive from a start with parallel spins.", "The band gap is indirect, from Γ to a point near k = (0.33, 1, −0.41). The least direct gap lies at a point near k = (0.26, 1, −0.25). Here k is in the reciprocal axes of the conventional cell."]}, "run_times": {"relaxation_and_ground_state": ["The learned potential PET-MAD, first guess at the structure, which DFT may not use (12 atoms): 17 s on 4 vCPUs (AMD EPYC).", "r²SCAN single point, 2 runs (12 atoms): 15 s (45 k-points, spin-polarised) and 19 s (192 k-points) on 4 vCPUs (Intel Xeon).", "r²SCAN relaxation (12 atoms, 45 k-points, 4 steps): 15 s on 4 vCPUs (Intel Xeon).", "r²SCAN single point with band energies (12 atoms, 45 k-points, bands at 119 k-points): 15 s on 16 vCPUs (Intel Xeon).", "r²SCAN single point with band energies, 3 runs (12 atoms, 45 k-points): from 11 s (bands at 67 k-points) to 28 s (bands at 73 k-points) on 4 vCPUs (Intel Xeon), summing to 56 s.", "Together these used 12 vCPU-minutes."]}}